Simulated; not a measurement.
{"formula": "Y5MgGa4", "space_group": "P4/mmm", "property": "relaxed structure and formation energy", "method": {"name": "r²SCAN", "program": "dft", "known_error": "On alloys and other crystals with few anions or none in our tests, it missed measured formation enthalpies by 0.05 eV per atom and volumes by 1.5% on average. Its competing phases and elements may have used any of our builds. Put on one zero, their energies agreed within 0.13 meV per atom in nine of ten, but about one magnetic run in fifty ended in another state."}, "notes": ["A learned potential took the relaxation's first steps, and DFT finished it. No distortion of lower symmetry was looked for, except any that an order of spins or orbitals brings, so the crystal may be unstable against one.", "The hull is built from a list of measured and predicted phases of these elements, in the same method. Most of those were relaxed by a learned potential and then loosely by DFT, which in a few left the potential's cell as it was.", "In our tests the cohesive energies of 22 transition metals missed by 0.4 eV per atom on average, and a compound carries its elements' errors in proportion.", "The states at the Fermi level are averaged over about 0.1 eV.", "A label such as Y1 counts that element's sites, in the structure's order.", "The formation energy is relative to hcp Y (ferromagnetic in r²SCAN, unlike the real metal; the moments lower that metal by about 40 meV per Y atom), hcp Mg and α-Ga.", "Our list of phases has no other structure of this formula, so none was compared."], "structure": {"cell": {"a": 3.604, "c": 18.156}, "sites": [["Y", "1a", 0, 0, 0], ["Y", "2g", 0, 0, 0.1944], ["Y", "2g", 0, 0, 0.388], ["Mg", "1d", 0.5, 0.5, 0.5], ["Ga", "2h", 0.5, 0.5, 0.0972], ["Ga", "2h", 0.5, 0.5, 0.2947]], "relaxed_in": "r²SCAN", "before_relaxation": {"source": "a guess, made by putting other elements into a known structure and scaling its cell", "space_group": "P4/mmm", "cell": {"a": 3.564, "c": 18.767}, "sites": [["Y", "1a", 0, 0, 0], ["Y", "2g", 0, 0, 0.1959], ["Y", "2g", 0, 0, 0.3913], ["Mg", "1d", 0.5, 0.5, 0.5], ["Ga", "2h", 0.5, 0.5, 0.0985], ["Ga", "2h", 0.5, 0.5, 0.2962]]}}, "values": {"formation_energy_eV_per_atom": -0.545, "energy_above_hull_meV_per_atom": 109, "cohesive_energy_eV_per_atom": 3.91, "band_gap_eV": 0.0, "states_at_fermi_level_per_eV_per_atom": 0.47, "unenhanced_sommerfeld_coefficient_mJ_per_K2_per_mol_of_atoms": 1.12, "density_g_per_cm3": 5.26, "volume_Å3_per_atom": 23.59, "magnetic_order": "none", "dimensions_of_bonding": 3, "is_polar": false, "nearest_neighbours_Å": {"Y–Ga": 3.06, "Y–Mg": 3.26}, "neighbours": {"Y1": "8 Ga at 3.10 Å and 6 Y (2 at 3.53 and 4 at 3.60 Å)", "Y2": "8 Ga (4 at 3.10 and 4 at 3.13 Å) and 6 Y (1 at 3.51, 1 at 3.53 and 4 at 3.60 Å)", "Y3": "4 Ga at 3.06 Å, 4 Mg at 3.26 Å and 5 Y (1 at 3.51 and 4 at 3.60 Å)", "Mg": "8 Y at 3.26 Å and 4 Mg at 3.60 Å", "Ga1": "8 Y at 3.10 Å", "Ga2": "8 Y (4 at 3.06 and 4 at 3.13 Å)"}, "shortest_distances_of_other_pairs_Å": {"Ga–Ga": 3.53, "Mg–Ga": 3.73}, "lowest_mixture_of_other_formulas": [{"formula": "Y3Ga2", "space_group": "I4/mcm", "share_of_atoms": 0.5, "formation_energy_eV_per_atom": -0.653, "structure_is_from": "the Materials Project"}, {"formula": "YMgGa", "space_group": "P-62m", "share_of_atoms": 0.3, "formation_energy_eV_per_atom": -0.58, "structure_is_from": "the Materials Project"}, {"formula": "YGa", "space_group": "Cmcm", "share_of_atoms": 0.2, "formation_energy_eV_per_atom": -0.764, "structure_is_from": "the Materials Project"}], "energy_above_that_mixture_meV_per_atom": 109}, "notes_on_the_results": {"notes": ["No lower state came from starting with parallel or opposed spins. The first, coarse run had moments, which died in the relaxation."]}, "run_times": {"relaxation_and_ground_state": ["The learned potential PET-MAD, first guess at the structure, which DFT may not use (10 atoms): 11 s on 4 vCPUs (AMD EPYC).", "r²SCAN single point, 10 runs: from 8 s (10 atoms, 128 k-points, light settings) to 29 s (20 atoms, 64 k-points, spin-polarised, light settings) on 4 vCPUs (AMD EPYC), summing to 2.8 min.", "r²SCAN single point, 3 runs (20 atoms, spin-polarised, light settings): from 9 s (81 k-points) to 17 s (98 k-points) on 16 vCPUs (AMD EPYC), summing to 43 s.", "r²SCAN relaxation, 2 runs (10 atoms, 162 k-points, spin-polarised, 5 steps): 19 to 24 s each on 16 vCPUs (AMD EPYC).", "r²SCAN single point with band energies (10 atoms, 256 k-points, bands at 124 k-points): 9 s on 16 vCPUs (AMD EPYC).", "Together these used 37 vCPU-minutes."]}}